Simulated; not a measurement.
{"formula": "SrRhV2O8", "space_group": "P-3m1", "property": "magnetic moments under pressure", "method": {"name": "r²SCAN, from cells of slightly less and more volume with the shape and atoms relaxed, at 0 K", "program": "dft", "known_error": "In our tests of r²SCAN on three strongly magnetic metals, the net moment's fall with pressure was within 12% of the measured one in two of them, but three times too small in YFe₂, and in 29 crystals whose d ln m/d ln V was 1 or more, another meta-GGA found no magnetic order in half, and typically differed by a factor of two in the rest."}, "notes": ["The remaining notes are on the crystal's structure and ground state.", "Without a U, r²SCAN can turn an insulating oxide or halide with moments into a metal.", "r²SCAN can give a metal moments that are too large, or that the real one lacks, and can choose the wrong order."], "caution": "Some of these results are doubtful; see the notes after them.", "structure": {"cell": {"a": 5.5, "c": 6.702}, "sites": [["Sr", "1a", 0, 0, 0], ["Rh", "1b", 0, 0, 0.5], ["V", "2d", "1/3", "2/3", 0.2446], ["O", "2d", "1/3", "2/3", 0.9998], ["O", "6i", 0.1599, 0.8401, 0.3194]], "relaxed_in": "r²SCAN", "starting_structure": "a calculated one from the Alexandria database"}, "values": {"log_moment_slope_with_log_volume": 0.11, "hydrostatic_bulk_modulus_GPa": 79.4}, "ground_state": {"method": "r²SCAN", "program": "dft", "energy_above_hull_meV_per_atom": 92, "magnetic_order": "ferromagnetic", "kind_of_order_is_decided_in_this_method": false}, "notes_on_the_results": {"notes": ["With 2% less and more volume (steps of 0.02 in ln V), and the shape and atoms relaxed, in the same magnetic order, the pressure changes by +1.67 and −1.51 GPa, which is a bulk modulus of 79.4 GPa. Each 1% of volume changes a by 0.22% and c by 0.57%.", "The integral of the spin density's size, which is 0.10 μB per atom, changes by −0.22% when squeezed and by +0.23% when stretched, so d ln m/d ln V is 0.11. The net moment doesn't change.", "Its elastic constants didn't settle whether the structure is mechanically stable, and these results are for it with its symmetry kept.", "The remaining notes are on the crystal's structure and ground state.", "The magnetic order is undecided, since the lowest states are too close to rank with confidence.", "The Rh ions lie on a symmetry axis and, by a rough count from the net moment, may have their d level partly filled. Uniform strains that split it led to no clearly lower state, but no run started from a Jahn–Teller distortion that alternates from ion to ion. So r²SCAN could have missed a gap that needs such a distortion, or an order of the orbitals or charges.", "The ground state's Fermi level lies about 0.4 eV below a gap of about 1.6 eV, with 1 hole between them for every 12 atoms.", "The ground state leaves out spin–orbit coupling, which is strong on Rh, and can change or remove the moments, and with them the order and any gap."]}, "run_times": {"this_property": ["r²SCAN relaxation in a fixed cell, 5 runs (12 atoms, 486 k-points, spin-polarised): from 12 s (2 steps) to 26 s (4 steps) on 16 vCPUs, summing to 93 s."]}}